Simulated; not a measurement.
{"formula": "MnCo2", "space_group": "Cmmm", "property": "orbital make-up of the electronic states", "method": {"name": "r²SCAN, with Löwdin's projections of the states", "program": "our DFT code", "known_error": "In our tests on 61 crystals, our DFT code and VASP agreed within 0.05 eV on a centre and 1 point on a share nine times in ten, but another choice of orbitals often changes a share by 10 to 60% of itself, and typically moves a centre by 0.1 eV, or by 0.3 for an early metal's d and 0.7 for a metal's p."}, "notes": ["Our DFT code projects the states on free atoms' orbitals, made orthogonal by Löwdin's method, and our own script averages over energy, so counts and shares are approximate.", "A shell's centre is the mean energy of the middle 80% of its filled states, over all its element's atoms, and its marks are the means around their 10% and 90% points. Its count includes its share of the bonds, so a formally empty shell has one too.", "Energies are from the Fermi level, and states are counted down to −12 eV. A shell may have gaps between its marks, so its centre is a mean and needn't be a level. Weight in a distant band can pull a mark far out, and the centre too.", "Densities of states are of both spins, and are converged to about 5%, except beside narrow peaks and in dips. Those at the Fermi level are averaged over about 0.1 eV, so beside a steep edge they take in its tail.", "The rest of the states lies in shells that aren't named, such as most elements' outer s, or in no orbital, as between the atoms. Most metals' empty p shells aren't projected on, so their neighbours' counts and shares take in part of that weight.", "The remaining notes are on the crystal's structure and ground state.", "r²SCAN can give a metal moments that are too large, or that the real one lacks, and can choose the wrong order.", "r²SCAN's large moments on Mn made several metals' volumes over 5% too large in our tests."], "caution": "The crystal's structure or ground state is in some doubt; see the notes after the results.", "values": {"filled_shells": {"Mn 3d": {"electrons_per_atom": 5.8, "centre_eV": -2.11, "lower_mark_eV": -4.3, "upper_mark_eV": -0.7}, "Co 3d": {"electrons_per_atom": 7.8, "centre_eV": -2.58, "lower_mark_eV": -4.7, "upper_mark_eV": -0.9}}, "states_at_the_fermi_level_per_eV_per_atom": 0.24, "mean_states_per_eV_per_atom_in_ranges_from_the_fermi_level": {"−1.5 to 0 eV": 1.45, "−0.3 to 0 eV": 0.3, "0 to 0.3 eV": 0.28, "0 to 1.5 eV": 0.65}, "shares_at_the_fermi_level_percent": {"Co 3d": 52, "Mn 3d": 26, "the rest": 22}, "states_at_the_fermi_level_per_eV_per_atom_of_its_element": {"Mn 3d": 0.18, "Co 3d": 0.19}}, "structure": {"cell": {"a": 4.044, "b": 12.132, "c": 2.847}, "sites": [["Mn", "4i", 0, 0.331, 0], ["Co", "2a", 0, 0, 0], ["Co", "2c", 0.5, 0, 0.5], ["Co", "4j", 0, 0.16, 0.5]], "relaxed_in": "r²SCAN", "starting_structure": "a calculated one from the Alexandria database"}, "ground_state": {"method": "r²SCAN", "program": "our DFT code", "energy_above_hull_meV_per_atom": 0, "magnetic_order": "ferromagnetic"}, "notes_on_the_results": {"notes": ["Within 1.5 eV of the Fermi level the density of states, per eV and atom and averaged over about 0.1 eV, is highest (2.46) at −0.95 eV. Within 1.5 eV of the Fermi level it is lowest (0.24) at −0.05 eV.", "The remaining notes are on the crystal's structure and ground state.", "The crystal's relaxation moved far from the starting structure."]}, "run_times": {"this_property": ["Our DFT code, r²SCAN single point with density of states (6 atoms, 972 k-points, 6,647-point k-mesh for the density of states, spin-polarised): 79 s on 16 vCPUs (Intel Xeon)."]}}